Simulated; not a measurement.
{"formula": "ZnVSF5", "space_group": "P-1", "property": "infrared spectrum", "method": {"name": "r²SCAN+U (U = 1 eV on V), from the harmonic vibrations at Γ and the Born charges, with those charges from Berry phases, and with the electronic permittivity in PBEsol+U (U = 2.4 eV on V)", "program": "dft", "known_error": "In our tests of r²SCAN on 200 measured infrared and Raman lines of 41 crystals, half of the frequencies were within 1.6% and nine in ten within 7%, soft ones worst, but no intensity was compared with a measurement; none of those tests was on a magnet."}, "notes": ["By symmetry, the optical modes are 21Ag, seen in Raman spectra alone; and 24Au, seen in infrared spectra alone.", "Only a few kinds of bond are examined in naming a mode's motion, so it may also stretch others.", "The lines are at their harmonic, transverse frequencies. Stability away from Γ wasn't calculated. Intensities are areas, averaged over directions and for a mole of the formula as it's written. A relative one has the largest as 100, and is null where symmetry forbids the line. Only the main shares of the kinetic energy are given.", "The remaining notes are on the crystal's structure and ground state.", "In our tests on five chlorides and bromides, the gap in r²SCAN with a U was up to 1.5 eV too narrow. We have tested no fluoride, whose gap may be several eV too narrow.", "r²SCAN+U can choose the wrong magnetic order, or give one to a crystal that really has none."], "caution": "Some of these results are doubtful; see the notes after them.", "values": {"infrared_active_lines": 24, "strongest_line_cm-1": 631, "its_intensity_km_per_mol": 665, "total_intensity_km_per_mol": 2978, "highest_polar_longitudinal_frequency_cm-1": 694, "lines": [{"frequency_cm-1": 46, "symmetry": "Ag", "relative_intensity": null, "raman_active": true, "kinetic_energy": "S 96%"}, {"frequency_cm-1": 68, "symmetry": "Ag", "relative_intensity": null, "raman_active": true, "kinetic_energy": "F 57%, Zn 41%"}, {"frequency_cm-1": 70, "symmetry": "Au", "relative_intensity": 0, "raman_active": false, "kinetic_energy": "S 86%"}, {"frequency_cm-1": 81, "symmetry": "Au", "relative_intensity": 0, "raman_active": false, "kinetic_energy": "F 56%, S 24%, V 20%"}, {"frequency_cm-1": 85, "symmetry": "Ag", "relative_intensity": null, "raman_active": true, "kinetic_energy": "F 75%, Zn 21%"}, {"frequency_cm-1": 88, "symmetry": "Au", "relative_intensity": 0, "raman_active": false, "kinetic_energy": "S 54%, F 30%"}, {"frequency_cm-1": 109, "symmetry": "Ag", "relative_intensity": null, "raman_active": true, "kinetic_energy": "F 54%, Zn 46%"}, {"frequency_cm-1": 120, "symmetry": "Au", "relative_intensity": 12, "raman_active": false, "kinetic_energy": "Zn 49%, F 22%, V 21%"}, {"frequency_cm-1": 124, "symmetry": "Au", "relative_intensity": 10, "raman_active": false, "kinetic_energy": "Zn 43%, F 35%"}, {"frequency_cm-1": 135, "symmetry": "Ag", "relative_intensity": null, "raman_active": true, "kinetic_energy": "F 76%, Zn 20%"}, {"frequency_cm-1": 147, "symmetry": "Au", "relative_intensity": 12, "raman_active": false, "kinetic_energy": "F 43%, Zn 42%"}, {"frequency_cm-1": 148, "symmetry": "Ag", "relative_intensity": null, "raman_active": true, "kinetic_energy": "F 66%, Zn 27%"}, {"frequency_cm-1": 155, "symmetry": "Au", "relative_intensity": 0, "raman_active": false, "kinetic_energy": "F 94%"}, {"frequency_cm-1": 159, "symmetry": "Ag", "relative_intensity": null, "raman_active": true, "kinetic_energy": "F 61%, Zn 34%"}, {"frequency_cm-1": 167, "symmetry": "Au", "relative_intensity": 4, "raman_active": false, "kinetic_energy": "F 88%"}, {"frequency_cm-1": 175, "symmetry": "Ag", "relative_intensity": null, "raman_active": true, "kinetic_energy": "F 83%"}, {"frequency_cm-1": 201, "symmetry": "Au", "relative_intensity": 6, "raman_active": false, "kinetic_energy": "F 93%"}, {"frequency_cm-1": 215, "symmetry": "Au", "relative_intensity": 4, "raman_active": false, "kinetic_energy": "F 88%"}, {"frequency_cm-1": 215, "symmetry": "Ag", "relative_intensity": null, "raman_active": true, "kinetic_energy": "F 76%, Zn 23%"}, {"frequency_cm-1": 228, "symmetry": "Ag", "relative_intensity": null, "raman_active": true, "kinetic_energy": "F 83%, Zn 15%"}, {"frequency_cm-1": 237, "symmetry": "Au", "relative_intensity": 4, "raman_active": false, "kinetic_energy": "F 53%, V 41%"}, {"frequency_cm-1": 255, "symmetry": "Au", "relative_intensity": 1, "raman_active": false, "kinetic_energy": "F 91%"}, {"frequency_cm-1": 275, "symmetry": "Ag", "relative_intensity": null, "raman_active": true, "kinetic_energy": "F 87%"}, {"frequency_cm-1": 283, "symmetry": "Au", "relative_intensity": 15, "raman_active": false, "kinetic_energy": "F 67%, V 24%"}, {"frequency_cm-1": 287, "symmetry": "Ag", "relative_intensity": null, "raman_active": true, "kinetic_energy": "F 97%"}, {"frequency_cm-1": 294, "symmetry": "Au", "relative_intensity": 10, "raman_active": false, "kinetic_energy": "S 50%, F 24%, Zn 16%"}, {"frequency_cm-1": 302, "symmetry": "Au", "relative_intensity": 4, "raman_active": false, "kinetic_energy": "F 57%, S 17%, V 16%"}, {"frequency_cm-1": 316, "symmetry": "Ag", "relative_intensity": null, "raman_active": true, "kinetic_energy": "F 94%"}, {"frequency_cm-1": 318, "symmetry": "Au", "relative_intensity": 0, "raman_active": false, "kinetic_energy": "F 85%"}, {"frequency_cm-1": 332, "symmetry": "Ag", "relative_intensity": null, "raman_active": true, "kinetic_energy": "F 93%"}, {"frequency_cm-1": 337, "symmetry": "Ag", "relative_intensity": null, "raman_active": true, "kinetic_energy": "S 73%, Zn 23%"}, {"frequency_cm-1": 350, "symmetry": "Au", "relative_intensity": 8, "raman_active": false, "kinetic_energy": "F 39%, V 37%, Zn 23%", "motion": "stretches Zn–F"}, {"frequency_cm-1": 374, "symmetry": "Au", "relative_intensity": 12, "raman_active": false, "kinetic_energy": "F 64%, V 23%", "motion": "stretches Zn–F"}, {"frequency_cm-1": 384, "symmetry": "Ag", "relative_intensity": null, "raman_active": true, "kinetic_energy": "F 96%", "motion": "stretches V–F and Zn–F"}, {"frequency_cm-1": 443, "symmetry": "Au", "relative_intensity": 2, "raman_active": false, "kinetic_energy": "V 54%, F 46%", "motion": "stretches V–F"}, {"frequency_cm-1": 457, "symmetry": "Ag", "relative_intensity": null, "raman_active": true, "kinetic_energy": "F 99%", "motion": "stretches V–F and Zn–F"}, {"frequency_cm-1": 491, "symmetry": "Ag", "relative_intensity": null, "raman_active": true, "kinetic_energy": "F 100%", "motion": "stretches V–F"}, {"frequency_cm-1": 494, "symmetry": "Ag", "relative_intensity": null, "raman_active": true, "kinetic_energy": "F 98%", "motion": "stretches Zn–F and V–F"}, {"frequency_cm-1": 505, "symmetry": "Au", "relative_intensity": 17, "raman_active": false, "kinetic_energy": "F 58%, V 42%", "motion": "stretches V–F"}, {"frequency_cm-1": 530, "symmetry": "Au", "relative_intensity": 92, "raman_active": false, "kinetic_energy": "F 62%, V 38%", "motion": "stretches V–F"}, {"frequency_cm-1": 538, "symmetry": "Au", "relative_intensity": 65, "raman_active": false, "kinetic_energy": "F 64%, V 36%", "motion": "stretches V–F"}, {"frequency_cm-1": 561, "symmetry": "Au", "relative_intensity": 69, "raman_active": false, "kinetic_energy": "F 57%, V 42%", "motion": "stretches V–F"}, {"frequency_cm-1": 599, "symmetry": "Ag", "relative_intensity": null, "raman_active": true, "kinetic_energy": "S 98%"}, {"frequency_cm-1": 617, "symmetry": "Ag", "relative_intensity": null, "raman_active": true, "kinetic_energy": "F 98%", "motion": "stretches V–F and Zn–F"}, {"frequency_cm-1": 631, "symmetry": "Au", "relative_intensity": 100, "raman_active": false, "kinetic_energy": "F 61%, V 39%", "motion": "stretches V–F"}]}, "structure": {"cell": {"a": 6.135, "b": 6.297, "c": 8.873, "alpha": 91.7, "beta": 103.85, "gamma": 108.62}, "sites": [["Zn", "2i", 0.1105, 0.5315, 0.2301], ["V", "1a", 0, 0, 0], ["V", "1e", 0.5, 0.5, 0], ["S", "2i", 0.1612, 0.5937, 0.4927], ["F", "2i", -0.0406, 0.8146, 0.8256], ["F", "2i", 0.2273, 0.5583, 0.8823], ["F", "2i", 0.1359, 0.8245, 0.1296], ["F", "2i", 0.305, 0.1757, -0.0154], ["F", "2i", 0.4155, 0.5606, 0.1859]], "relaxed_in": "r²SCAN+U (U = 1 eV on V)", "starting_structure": "a calculated one from the Alexandria database"}, "ground_state": {"method": "r²SCAN+U", "program": "dft", "energy_above_hull_meV_per_atom": 133, "magnetic_order": "antiferromagnetic"}, "notes_on_the_results": {"notes": ["HSE06 gave no electronic permittivity. In HSE06 the crystal doesn't keep its magnetic order. So PBEsol stood in for HSE06, with a U of 2.4 eV on V. In our tests PBEsol+U's value was 8 to 34% above HSE06's in seven magnets, and 81% in one with a narrow gap, so it doesn't compare well with another crystal's in HSE06.", "The second strongest line, at 530 cm⁻¹, is 92% as strong as the strongest, so a small error could make them change places.", "The Born charges, as means over directions and each element's atoms, are 2.27 for Zn, 3.94 for V, −0.24 for S and −1.19 for F. A line's dipole needn't follow from the mean Born charges, since their principal values run from 1.43 to 6.16 for V and from −2.54 to −0.40 for F.", "The remaining notes are on the crystal's structure and ground state.", "The crystal's relaxation moved far from the starting structure."]}, "run_times": {"this_property": ["r²SCAN+U finite-difference Γ-point phonons with their ground state (32 atoms, 72 k-points, spin-polarised): 90 min on 16 vCPUs (Intel Xeon).", "r²SCAN+U single point with Berry-phase polarisation, 49 runs (32 atoms, 80 k-points, spin-polarised): 28 s to 5.7 min each on 16 vCPUs, summing to 2.2 h.", "HSE06 single point (32 atoms, 12 k-points, spin-polarised): 38 min on 16 vCPUs (AMD EPYC).", "PBEsol+U single point, 3 runs (32 atoms, spin-polarised): from 16 s (24 k-points) to 22 s (72 k-points) on 16 vCPUs (AMD EPYC), summing to 59 s.", "PBEsol+U search for the lowest filling of the orbitals (32 atoms, 8 k-points, spin-polarised, light settings): 4.0 min on 4 vCPUs (AMD EPYC).", "PBEsol+U single point with band energies, 2 runs (32 atoms, 72 k-points, spin-polarised): 2.0 min (bands at 70 k-points) and 5.0 min (bands at 141 k-points) on 16 vCPUs (Intel Xeon).", "PBEsol+U DFPT permittivity and Born charges with their ground state (32 atoms, 72 k-points, further k-points of its own for the field's response, spin-polarised): 3.4 min on 16 vCPUs (AMD EPYC).", "Together these used 73 vCPU-hours."]}}